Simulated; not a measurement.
{"formula": "C12H12Br2N8", "space_group": "C2/c", "property": "electric field gradients and quadrupole couplings", "method": {"name": "r²SCAN+rVV10", "program": "dft", "known_error": "In our tests on 74 crystals, 83 quadrupole couplings of various elements lay typically 10% from the measured ones, and within 25% four times in five, though small ones can be far off."}, "notes": ["The gradients are for atoms at rest. Vzz is the tensor's principal value of largest size. A coupling is the size of eQVzz/h, for the isotope's tabulated quadrupole moment Q (Stone, IAEA, INDC(NDS)-0833, 2021). A site's number counts its element's sites in the structure's order.", "Our tests had no ²H, and no ¹⁴N in a molecule. Where water or a CH₃, NH₃ or NH₄ group turns, a measured coupling is an average, and can be far smaller.", "The remaining notes are on the crystal's structure and ground state.", "In a crystal of molecules, the gap in r²SCAN+rVV10 was typically 35 to 45% narrower than by G₀W₀ in our tests."], "structure": {"cell": {"a": 15.506, "b": 11.132, "c": 8.775, "beta": 100.82}, "sites": [["C", "4e", 0, 0.0809, 0.25], ["C", "4e", 0, 0.8303, 0.25], ["C", "8f", 0.0598, 0.0189, 0.3592], ["C", "8f", 0.0594, 0.1067, 0.8608], ["C", "8f", 0.1199, 0.1689, 0.9821], ["C", "8f", 0.1298, 0.4578, 0.2813], ["C", "8f", 0.2056, 0.4089, 0.2152], ["H", "4e", 0, 0.1781, 0.25], ["H", "4e", 0, 0.7328, 0.25], ["H", "8f", 0.0697, 0.4606, 0.1945], ["H", "8f", 0.1062, 0.0672, 0.4452], ["H", "8f", 0.1453, 0.4543, 0.8327], ["H", "8f", 0.223, 0.4741, 0.1328], ["H", "8f", 0.2369, 0.1087, 0.6957], ["N", "8f", 0.1163, 0.2854, 0.0157], ["N", "8f", 0.1827, 0.2965, 0.1338], ["N", "8f", 0.1868, 0.1132, 0.0778], ["N", "8f", 0.2257, 0.1953, 0.1734], ["Br", "8f", 0.1042, 0.3539, 0.4484]], "relaxed_in": "r²SCAN+rVV10", "starting_structure": "a measured one from the Crystallography Open Database"}, "values": {"sites": {"C1": {"Vzz_1e21_V_per_m2": 3.27, "asymmetry": 0.03}, "C2": {"Vzz_1e21_V_per_m2": 2.76, "asymmetry": 0.03}, "C3": {"Vzz_1e21_V_per_m2": 3.17, "asymmetry": 0.17}, "C4": {"Vzz_1e21_V_per_m2": 2.22, "asymmetry": 0.74}, "C5": {"Vzz_1e21_V_per_m2": -1.91, "asymmetry": 0.54}, "C6": {"Vzz_1e21_V_per_m2": 4.67, "asymmetry": 0.35}, "C7": {"Vzz_1e21_V_per_m2": 3.84, "asymmetry": 0.37}, "H1": {"Vzz_1e21_V_per_m2": 2.83, "asymmetry": 0.04, "isotope": "2H", "quadrupole_coupling_size_MHz": 0.196, "highest_NQR_line_MHz": 0.149}, "H2": {"Vzz_1e21_V_per_m2": 2.85, "asymmetry": 0.06, "isotope": "2H", "quadrupole_coupling_size_MHz": 0.197, "highest_NQR_line_MHz": 0.151}, "H3": {"Vzz_1e21_V_per_m2": 2.72, "asymmetry": 0.04, "isotope": "2H", "quadrupole_coupling_size_MHz": 0.188, "highest_NQR_line_MHz": 0.143}, "H4": {"Vzz_1e21_V_per_m2": 2.87, "asymmetry": 0.05, "isotope": "2H", "quadrupole_coupling_size_MHz": 0.198, "highest_NQR_line_MHz": 0.151}, "H5": {"Vzz_1e21_V_per_m2": 2.73, "asymmetry": 0.04, "isotope": "2H", "quadrupole_coupling_size_MHz": 0.189, "highest_NQR_line_MHz": 0.143}, "H6": {"Vzz_1e21_V_per_m2": 2.63, "asymmetry": 0.06, "isotope": "2H", "quadrupole_coupling_size_MHz": 0.181, "highest_NQR_line_MHz": 0.139}, "H7": {"Vzz_1e21_V_per_m2": 2.73, "asymmetry": 0.06, "isotope": "2H", "quadrupole_coupling_size_MHz": 0.189, "highest_NQR_line_MHz": 0.144}, "N1": {"Vzz_1e21_V_per_m2": -8.83, "asymmetry": 0.6, "isotope": "14N", "quadrupole_coupling_size_MHz": 4.36, "highest_NQR_line_MHz": 3.93}, "N2": {"Vzz_1e21_V_per_m2": -5.61, "asymmetry": 0.76, "isotope": "14N", "quadrupole_coupling_size_MHz": 2.77, "highest_NQR_line_MHz": 2.61}, "N3": {"Vzz_1e21_V_per_m2": -9.06, "asymmetry": 0.33, "isotope": "14N", "quadrupole_coupling_size_MHz": 4.48, "highest_NQR_line_MHz": 3.73}, "N4": {"Vzz_1e21_V_per_m2": -9.15, "asymmetry": 0.53, "isotope": "14N", "quadrupole_coupling_size_MHz": 4.52, "highest_NQR_line_MHz": 3.99}, "Br": {"Vzz_1e21_V_per_m2": 72.4, "asymmetry": 0.03, "Vzz_axis": "towards a neighbouring C", "isotope": "79Br", "quadrupole_coupling_size_MHz": 540, "highest_NQR_line_MHz": 270}}}, "ground_state": {"method": "r²SCAN+rVV10", "program": "dft", "energy_above_hull_meV_per_atom": 337, "magnetic_order": "none"}, "notes_on_the_results": {"notes": ["Among the atoms of Br, Vzz lies along 2 different directions.", "By Löwdin's projections, Br's p orbital along the axis of Vzz holds 1.24 electrons, and the two across it 1.96 each on average. These counts move charge from anions to cations, so they compare only between sites with like neighbours, and to about 0.03 electron. In our tests such counts followed large changes of a gradient, but not always those of about 10%.", "The remaining notes are on the crystal's structure and ground state.", "Its volume ends 6% smaller than in the measured structure from which it began. The calculation leaves out thermal and zero-point expansion."]}, "run_times": {"this_property": ["r²SCAN+rVV10 single point with electric field gradients (68 atoms, 60 k-points): 14 s on 16 vCPUs (AMD EPYC).", "r²SCAN+rVV10 single point (68 atoms, 60 k-points): 85 s on 16 vCPUs (Intel Xeon).", "Together these used 26 vCPU-minutes."]}}